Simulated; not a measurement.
{"material": "amorphous SiO₂/largely crystalline HfO₂ with an oxide layer of 75% Ga and 25% Y", "family": "dipole layers between amorphous silica and largely crystalline hafnia", "design": {"dopant": "Ga", "codopant": "Y", "share": 25}, "added_cations_1e14_per_cm2": {"Ga": 5.44, "Y": 1.81}, "method": "Learned potentials made this structure. NEP89 quenched the two films, and PET-MAD relaxed them, and then, with every mass set to 25 u, melted the middle of the stack at 5000 K, held it at 3200 K for 4.5 ps, cooled it to 1400 K in 9 ps and then to 100 K, and relaxed it. r²SCAN at 500 eV (PAW, Γ point, dipole correction) then relaxed it for up to 12 steps, towards 0.12 eV/Å. Atoms tagged 0 stayed where the potentials put them, and those tagged 2 moved as one body. The undoped stacks' and crystalline oxides' values were calculated beforehand in the DFT code, with the same PAW files. A threshold shift is the vacuum step of a blank, which is the same stack with a layer of HfO₂, less this stack's.", "check_against_measurements": "This method missed its check: for six elements, differences between mean shifts were 0.32 V off, where 0.25 was allowed and predicting no change gives 0.44. That supports a large change's direction, and not its size. The other quantities are unchecked. No measured shift was compared for Ga. Measured with Y alone, in other stacks: −0.14 V for 0.1 nm of its oxide, and −0.22 V for 0.7 nm (Zheng et al., IEEE Transactions on Electron Devices, 2022).", "limits": "There is no silicon channel, gate metal or fixed charge, and the layer was put at the interface by hand. The potentials have no explicit long-range electrostatics. PET-MAD's energies favour large dipoles more than r²SCAN's do, so it probably exaggerates differences between layers. The slab's free faces can set its gap. The melt's height is fixed by an assumed volume for each oxide, which the added thickness mostly repeats.", "note": "This is one small glass. Its step scatters from glass to glass by 0.6 to 1.2 V, depending on the layer, so only the mean of many is a prediction. A state's shares are as the DFT code divides it among the atoms, and another division would give other shares.", "zero_of_the_shifts": "The blank only adds HfO₂ to HfO₂, which should shift nothing, yet its vacuum step lies 0.26 ± 0.05 V from that of the stack with no layer, for an unknown cause. So the zero of these shifts is unsure by about that much, and those from the blank were mostly more negative than the measured ones. This layer's mean shift is negative from the blank and positive from the stack with no layer, so the calculation doesn't show which way it moves a threshold.", "threshold_shift_of_all_cells_V": {"mean": -0.03, "standard_error": 0.063, "cells": 128, "mean_from_the_stack_with_no_layer": 0.234}, "r2SCAN": {"vacuum_step_hafnia_less_silica_eV": -0.331, "slab_gap_eV": 3.777, "highest_filled_state_shares": {"O": 0.95, "Si": 0.0, "Hf": 0.05, "Y": 0.0, "Ga": 0.0}, "lowest_empty_state_shares": {"O": 0.59, "Si": 0.04, "Hf": 0.08, "Y": 0.03, "Ga": 0.26}, "threshold_shift_V": -1.346, "largest_force_left_eV_per_angstrom": 0.101, "dopants": {"Ga": {"effective_coordination_number": 4.07, "oxygen_bond_angstrom": 1.877, "share_of_its_oxygens_on_Si": 0.26, "share_of_its_oxygens_on_Hf": 0.53}, "Y": {"effective_coordination_number": 4.21, "oxygen_bond_angstrom": 2.209, "share_of_its_oxygens_on_Si": 0.11, "share_of_its_oxygens_on_Hf": 0.67}}, "Si_O_Si_bridges": 44, "oxygens_on_one_Si": 8, "O_O_bonds": 0}, "structure_from_the_learned_potentials": {"cell_angstrom": [10.5, 10.5, 29.0], "elements": "O O O O Si O O Si Si Si O O Si O O O O Si Si O O O O O Si Si O Si O O O O O Si Si Si O Si Si Si Si O O O O O O Si O O O O O O O O O O Si Si Si O O Si O O Si O O O Si O O O Hf O O Hf O O O Hf O O Hf O Hf Hf O O O O Hf Hf Hf O O O Hf Hf O O O O O O O Hf Hf Hf Hf O O Hf Hf O O O O Hf O O Hf Hf O Hf O Hf O O O Hf O O O O O O Hf O O O O O O Y Ga O O Ga O O O O O O O O Ga Ga O Ga Ga Y", "tags": "01001011111001110110111010011010100000000111001001101010000100000110111021211212122221222112111221122222221111111222111112112112121212122222121111111111111111111111", "positions_angstrom": [[6.782, 2.084, 7.551], [9.435, 8.37, 10.976], [2.41, 1.189, 8.348], [6.141, 0.869, 5.311], [3.178, 5.372, 19.169], [6.708, 7.78, 6.58], [5.239, 7.529, 12.224], [10.313, 2.059, 10.984], [10.176, 4.967, 9.815], [6.424, 8.534, 11.802], [2.69, 3.765, 12.203], [4.824, 8.987, 5.432], [7.979, 6.825, 6.998], [4.926, 2.127, 12.092], [4.702, 6.136, 9.962], [8.926, 5.914, 10.332], [10.348, 5.186, 8.233], [2.309, 0.499, 9.806], [8.496, 7.476, 9.958], [9.706, 1.882, 7.954], [1.289, 1.431, 10.669], [9.561, 10.159, 13.011], [9.903, 3.432, 10.211], [5.014, 4.557, 7.748], [5.132, 0.809, 11.122], [10.426, 5.354, 6.618], [1.465, 5.712, 6.166], [1.868, 5.179, 12.02], [2.005, 9.434, 9.458], [2.702, 5.34, 8.443], [1.02, 5.313, 10.655], [10.083, 3.88, 6.061], [10.082, 2.416, 12.55], [9.359, 0.531, 8.788], [7.016, 2.098, 5.938], [4.957, 0.007, 6.039], [5.346, 5.989, 5.49], [6.513, 0.741, 8.408], [1.21, 9.049, 8.071], [5.143, 7.518, 6.099], [9.977, 2.309, 6.407], [6.986, 7.973, 10.37], [9.928, 7.474, 13.502], [0.936, 5.498, 13.281], [9.336, 6.486, 6.122], [7.905, 10.429, 8.426], [3.664, 0.417, 10.647], [2.366, 6.455, 7.316], [0.948, 1.643, 6.072], [5.837, 10.048, 11.838], [6.056, 1.212, 9.873], [7.331, 5.355, 7.187], [7.606, 8.415, 12.876], [8.602, 1.874, 5.598], [4.074, 3.594, 10.027], [1.222, 7.476, 7.862], [6.362, 3.542, 5.538], [3.753, 7.246, 6.962], [2.174, 0.802, 6.752], [4.546, 6.253, 11.582], [5.979, 4.816, 6.468], [10.334, 9.829, 8.347], [5.356, 10.391, 7.637], [4.13, 4.898, 9.064], [1.809, 9.721, 6.724], [2.975, 6.381, 11.982], [4.215, 3.522, 11.657], [3.577, 0.885, 5.932], [9.326, 0.93, 10.35], [5.095, 4.811, 12.153], [9.211, 8.65, 12.624], [8.545, 7.534, 8.317], [7.658, 5.575, 21.862], [2.386, 6.402, 15.34], [2.406, 6.694, 22.159], [8.629, 2.674, 14.844], [4.685, 4.834, 19.426], [9.408, 1.443, 22.16], [8.373, 1.44, 17.413], [7.656, 8.102, 21.67], [0.563, 4.153, 17.88], [4.156, 4.111, 23.259], [4.148, 2.854, 21.676], [5.906, 8.067, 23.622], [2.406, 1.446, 22.16], [1.778, 8.933, 14.328], [5.908, 6.693, 22.154], [4.155, 9.36, 23.257], [2.409, 5.26, 23.689], [3.75, 8.171, 17.662], [0.668, 1.679, 17.971], [0.653, 8.101, 21.673], [7.637, 8.003, 19.445], [2.322, 0.452, 18.347], [4.485, 2.859, 19.515], [5.909, 5.259, 23.682], [0.654, 2.852, 21.678], [3.102, 5.459, 17.515], [3.721, 2.345, 15.934], [5.907, 1.444, 22.159], [9.407, 2.816, 23.63], [2.404, 8.068, 23.628], [5.906, 0.008, 23.685], [2.407, 0.01, 23.686], [4.156, 0.329, 21.867], [7.656, 2.851, 21.675], [3.512, 2.307, 17.848], [6.811, 2.867, 16.277], [7.878, 2.626, 19.365], [0.65, 2.957, 19.595], [4.015, 8.55, 19.604], [6.191, 3.083, 18.145], [9.378, 9.233, 19.178], [0.656, 9.356, 23.257], [7.657, 9.356, 23.256], [9.407, 0.006, 23.687], [8.221, 8.903, 15.951], [0.691, 9.58, 17.398], [7.712, 5.799, 14.966], [9.007, 10.043, 17.341], [9.391, 6.817, 19.978], [7.657, 0.326, 21.868], [10.158, 2.789, 16.489], [9.44, 5.487, 18.23], [9.406, 8.065, 23.625], [0.538, 8.129, 19.299], [2.304, 4.181, 19.794], [7.658, 4.11, 23.255], [5.775, 7.471, 19.937], [9.405, 5.259, 23.684], [5.132, 3.701, 15.609], [0.657, 4.108, 23.262], [2.374, 1.631, 20.031], [5.905, 2.819, 23.627], [2.103, 9.38, 19.665], [0.657, 0.325, 21.867], [0.658, 5.574, 21.869], [2.405, 2.818, 23.632], [9.408, 6.692, 22.155], [4.148, 8.104, 21.673], [9.461, 1.592, 20.042], [4.156, 5.577, 21.868], [6.067, 1.765, 20.129], [9.29, 4.12, 19.742], [2.666, 6.79, 19.877], [9.23, 4.961, 13.901], [1.323, 10.02, 15.651], [8.487, 3.83, 17.335], [7.847, 6.752, 17.813], [7.352, 7.229, 15.976], [4.323, 10.363, 18.777], [2.91, 0.357, 16.249], [1.904, 3.199, 15.7], [0.448, 6.791, 17.875], [5.645, 1.211, 15.961], [10.324, 4.818, 15.696], [10.445, 0.844, 15.461], [5.501, 7.611, 15.902], [9.534, 1.244, 13.866], [1.608, 4.977, 16.354], [7.07, 9.486, 18.225], [1.219, 7.246, 14.091], [3.866, 6.86, 16.399], [5.34, 9.741, 16.868]]}, "structure_after_r2SCAN": {"cell_angstrom": [10.5, 10.5, 29.0], "elements": "O O O O Si O O Si Si Si O O Si O O O O Si Si O O O O O Si Si O Si O O O O O Si Si Si O Si Si Si Si O O O O O O Si O O O O O O O O O O Si Si Si O O Si O O Si O O O Si O O O Hf O O Hf O O O Hf O O Hf O Hf Hf O O O O Hf Hf Hf O O O Hf Hf O O O O O O O Hf Hf Hf Hf O O Hf Hf O O O O Hf O O Hf Hf O Hf O Hf O O O Hf O O O O O O Hf O O O O O O Y Ga O O Ga O O O O O O O O Ga Ga O Ga Ga Y", "tags": "01001011111001110110111010011010100000000111001001101010000100000110111021211212122221222112111221122222221111111222111112112112121212122222121111111111111111111111", "positions_angstrom": [[6.782, 2.084, 7.551], [9.451, 8.267, 10.948], [2.41, 1.189, 8.348], [6.141, 0.869, 5.311], [3.293, 5.109, 19.055], [6.708, 7.78, 6.58], [5.247, 7.473, 12.25], [10.364, 2.016, 10.985], [10.187, 4.947, 9.81], [6.441, 8.463, 11.814], [2.66, 3.689, 12.1], [4.824, 8.987, 5.432], [7.979, 6.825, 6.998], [4.904, 2.069, 12.066], [4.68, 6.12, 9.986], [8.888, 5.832, 10.292], [10.348, 5.186, 8.233], [2.343, 0.461, 9.796], [8.484, 7.405, 9.952], [9.706, 1.882, 7.954], [1.327, 1.358, 10.686], [9.6, 10.047, 12.91], [10.0, 3.405, 10.225], [5.014, 4.557, 7.748], [5.16, 0.747, 11.121], [10.426, 5.354, 6.618], [1.465, 5.712, 6.166], [1.86, 5.118, 11.976], [2.022, 9.407, 9.442], [2.702, 5.34, 8.443], [1.028, 5.367, 10.615], [10.083, 3.88, 6.061], [10.116, 2.338, 12.547], [9.359, 0.531, 8.788], [7.016, 2.098, 5.938], [4.957, 0.007, 6.039], [5.346, 5.989, 5.49], [6.513, 0.741, 8.408], [1.21, 9.049, 8.071], [5.143, 7.518, 6.099], [9.977, 2.309, 6.407], [6.979, 7.897, 10.374], [9.966, 7.358, 13.462], [0.917, 5.34, 13.236], [9.336, 6.486, 6.122], [7.905, 10.429, 8.426], [3.712, 0.339, 10.603], [2.366, 6.455, 7.316], [0.948, 1.643, 6.072], [5.871, 9.99, 11.836], [6.082, 1.189, 9.883], [7.331, 5.355, 7.187], [7.636, 8.326, 12.867], [8.602, 1.874, 5.598], [4.098, 3.562, 9.983], [1.222, 7.476, 7.862], [6.362, 3.542, 5.538], [3.753, 7.246, 6.962], [2.174, 0.802, 6.752], [4.535, 6.205, 11.613], [5.979, 4.816, 6.468], [10.334, 9.829, 8.347], [5.356, 10.391, 7.637], [4.13, 4.898, 9.064], [1.809, 9.721, 6.724], [2.967, 6.318, 12.018], [4.203, 3.463, 11.614], [3.577, 0.885, 5.932], [9.341, 0.927, 10.345], [5.063, 4.744, 12.144], [9.245, 8.523, 12.6], [8.545, 7.534, 8.317], [7.769, 5.3, 21.748], [2.43, 6.213, 15.257], [2.517, 6.42, 22.044], [8.673, 2.459, 14.783], [4.797, 4.567, 19.305], [9.519, 1.168, 22.045], [8.461, 1.187, 17.31], [7.767, 7.827, 21.555], [0.658, 3.9, 17.798], [4.267, 3.836, 23.144], [4.259, 2.579, 21.561], [6.018, 7.792, 23.507], [2.517, 1.171, 22.046], [1.821, 8.761, 14.181], [6.02, 6.418, 22.039], [4.267, 9.085, 23.142], [2.52, 4.986, 23.574], [3.885, 7.914, 17.563], [0.758, 1.421, 17.872], [0.764, 7.826, 21.558], [7.74, 7.748, 19.33], [2.418, 0.193, 18.23], [4.576, 2.588, 19.407], [6.021, 4.984, 23.568], [0.766, 2.577, 21.563], [3.203, 5.209, 17.4], [3.787, 2.115, 15.828], [6.019, 1.168, 22.044], [9.518, 2.541, 23.516], [2.515, 7.793, 23.514], [6.018, -0.268, 23.571], [2.519, -0.266, 23.572], [4.267, 0.054, 21.752], [7.767, 2.576, 21.56], [3.59, 2.057, 17.736], [6.871, 2.64, 16.194], [7.978, 2.356, 19.273], [0.759, 2.697, 19.496], [4.126, 8.311, 19.5], [6.276, 2.826, 18.058], [9.489, 8.961, 19.061], [0.768, 9.082, 23.143], [7.768, 9.081, 23.141], [9.519, -0.269, 23.572], [8.32, 8.66, 15.847], [0.778, 9.326, 17.259], [7.753, 5.568, 14.829], [9.092, 9.794, 17.249], [9.492, 6.549, 19.862], [7.769, 0.052, 21.754], [10.249, 2.543, 16.42], [9.528, 5.226, 18.133], [9.517, 7.79, 23.51], [0.643, 7.855, 19.191], [2.42, 3.921, 19.686], [7.77, 3.834, 23.14], [5.882, 7.221, 19.811], [9.517, 4.984, 23.57], [5.19, 3.477, 15.524], [0.769, 3.833, 23.147], [2.482, 1.367, 19.915], [6.017, 2.544, 23.512], [2.2, 9.113, 19.533], [0.769, 0.05, 21.753], [0.77, 5.298, 21.754], [2.517, 2.543, 23.517], [9.52, 6.417, 22.041], [4.259, 7.828, 21.558], [9.562, 1.323, 19.927], [4.267, 5.302, 21.753], [6.168, 1.486, 20.017], [9.389, 3.853, 19.645], [2.789, 6.527, 19.759], [9.287, 4.678, 13.852], [1.408, 9.817, 15.54], [8.566, 3.58, 17.246], [7.95, 6.508, 17.684], [7.431, 6.994, 15.859], [4.422, 10.12, 18.656], [3.006, 0.113, 16.13], [1.969, 2.99, 15.61], [0.559, 6.516, 17.766], [5.715, 0.985, 15.852], [10.376, 4.605, 15.647], [10.537, 0.644, 15.36], [5.587, 7.384, 15.768], [9.583, 1.084, 13.813], [1.666, 4.772, 16.285], [7.177, 9.244, 18.128], [1.246, 7.076, 14.053], [3.961, 6.612, 16.29], [5.443, 9.504, 16.754]]}, "run_times": ["melt and quench of 2 cells with the learned potential PET-MAD, 64 runs (164 atoms): 2,656 to 9,174 s each on 4 vCPUs (AMD EPYC, Intel Xeon).", "r²SCAN relaxation, 128 runs (164 atoms): 116 to 869 s each on 16 vCPUs (AMD EPYC, Intel Xeon).", "HSE06 single point, 4 runs (164 atoms): 796 to 1,583 s each on 16 vCPUs (Intel Xeon)."]}